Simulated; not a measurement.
{"formula": "Ce6IrBr10", "space_group": "P-1", "property": "magnetic ground state among collinear orders", "method": {"name": "r²SCAN+U (U = 1 eV on Ce)", "program": "dft", "known_error": "On oxides and halides of Ce and uranium we have tested it on only two measured magnets, which are too few to give its error."}, "notes": ["The moments are spins alone, and a site's is that within a sphere whose radius is about 0.4 of its atom's shortest bond.", "A label such as Ce1 counts that element's sites, in the structure's order.", "The values with spin–orbit coupling rest on a further run, with no atom moved and the spins started along c. All the others leave it out. A small change in Ce's spin doesn't show that the coupling matters little.", "The electrons with a U may settle in several states, and this is the lowest that a search found in this cell. The moment on Ce is the spin alone, without the orbital moment, which opposes the spin and is usually larger.", "In our tests on UO₂, CeO₂ and CeF₃, the gap in r²SCAN+U was about 1 to 3 eV too narrow (against the measured gaps in Chen and Kaltsoyannis, J. Phys. Chem. C 126, 11426, 2022; Lukens et al., Chemical Science, 2023; and Itoh et al., Journal of Luminescence, 2009)."], "caution": "Some of these results are doubtful; see the notes after them.", "structure": {"cell": {"a": 7.739, "b": 9.447, "c": 9.681, "alpha": 110.37, "beta": 106.95, "gamma": 97.23}, "sites": [["Ce", "2i", 0.0228, 0.8906, 0.6873], ["Ce", "2i", 0.125, 0.761, 0.0465], ["Ce", "2i", 0.377, 0.1999, 0.149], ["Ir", "1a", 0, 0, 0], ["Br", "2i", 0.0899, 0.8337, 0.3677], ["Br", "2i", 0.1932, 0.6344, 0.7351], ["Br", "2i", 0.2558, 0.4648, 0.0829], ["Br", "2i", 0.3712, 0.2858, 0.4694], ["Br", "2i", 0.4494, 0.0759, 0.8263]], "relaxed_in": "r²SCAN+U (U = 1 eV on Ce)", "starting_structure": "a guess, made by putting other elements into another crystal's structure, and relaxing or resizing it with learned potentials"}, "values": {"magnetic_order": "antiferromagnetic", "kind_of_order_is_decided_in_this_method": false, "net_moment_μB_per_formula_unit": 0.0, "site_moments_μB": {"Ce1": [1.05, -1.05], "Ce2": [1.03, -1.03], "Ce3": [1.07, -1.07], "Ir": [0.13, -0.13]}, "with_spin_orbit": {"sizes_of_spin_moments_μB": {"Ce": 1.04}}, "without_it_on_the_same_k_points": {"sizes_of_spin_moments_μB": {"Ce": 1.05}}}, "ground_state": {"method": "r²SCAN+U", "program": "dft", "energy_above_hull_meV_per_atom": 0}, "notes_on_the_results": {"notes": ["By their coarse meshes of k-points, the list's energies can be several meV off.", "The magnetic order is undecided, since the lowest states are too close to rank with confidence. One of them has a net moment of 3.0 μB per formula unit, and the values are for another. Spins are parallel out to 4.22 Å, and opposed in all of the Ce1–Ce1 pairs at 4.71 Å and in none of the Ce2–Ce2 pairs at 4.73 Å. The pairs that Br bridges at over 140° are Ce–Br–Ce at 6.17 Å (174°) and 6.30 Å (177°), all parallel; and Ce–Br–Ce at 6.20 Å (176°), all opposed.", "This is the lowest state found from 44 collinear starts. The list's distances and energies, per Ce, are from rougher runs with fewer k-points, on the structure relaxed from parallel spins. With the two compared states relaxed and with the full k-points, this state lies 0.6 meV per Ce below the state that parallel spins led to. Some spins of a parallel start turned over by themselves, so there is no relaxed parallel state to compare with. One of the rougher runs did end with its spins parallel, at −0.7 on the list's scale. The list leaves out further states, from −13.2 up.", "The ground state's band edges weren't searched for again with spin–orbit coupling, so its gap with that may be too wide."]}}